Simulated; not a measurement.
{"series": "cyclo[C(C(CH)(CH3))CHCHC(CH2)CHCH]* + O* → cyclo[C(C(C)(CH3))CHCHC(CH2)CHCH]* + OH*, on the clean faces of conductors", "what_changes": "the face", "about": "These values are gathered from the members' own records, and the series may have further members that aren't given here. A pair of members is compared in the methods that have both. The methods disagree on it if two put it in opposite orders, each by more than any stated margin, and it's otherwise too close to tell if one is within that margin. Signs are counted likewise. A percentage is null where the mean size is within the margin. Agreement between methods doesn't show that they're right.", "quantities": [{"quantity": "the reaction's energy, in eV", "methods_and_checks": ["Plane-wave PAW DFT. rev-vdW-DF2 made the structures and vibrations, from starts that learned potentials proposed, and r²SCAN+rVV10, optB88-vdW and RPBE are single points on those structures. optB88-vdW is close kin to rev-vdW-DF2, so their agreement shows little, and RPBE has no dispersion, so it binds large fragments too weakly. A star marks what is adsorbed. Each fragment is alone in its cell on a clean face, where a film that grows is crowded and rough. Energies are electronic, with no zero-point energy unless they say so. Against 9 binding energies of H, O and small molecules on Ru, Rh and Ir, derived from measurements, the mean absolute error was 0.33 eV (29% of the mean size) in rev-vdW-DF2, 0.49 (43%) in r²SCAN+rVV10, 0.33 (29%) in optB88-vdW and 0.29 (25%) in RPBE. In rev-vdW-DF2, all of them were too strong. RPBE's error is mostly that of NH₃ and two alkanes, which it binds too weakly or not at all. In rev-vdW-DF2, 7 differences between them of over 0.2 eV (0.61 on average) were 25% off, and 100% had the right sign. So rev-vdW-DF2 missed our pass mark (0.2 eV and 25%, with differences under 50% off and 85% right in sign). Trends between faces are barely tested. No measured case had a halogen, a precursor or a large ligand, or was on Mo or a compound."], "members": [{"member": "Ru(0001)", "rev-vdW-DF2": 0.38, "r²SCAN+rVV10": 0.43, "optB88-vdW": 0.35, "RPBE": 0.28}, {"member": "Ru(10-11)", "rev-vdW-DF2": 0.26, "r²SCAN+rVV10": 0.2, "optB88-vdW": 0.3, "RPBE": 0.35}], "agreement": {"margin": 0.05, "all methods but RPBE": {"on_each_member's_sign": {"agree": 2, "disagree": 0}, "on_each_pair's_order": {"agree": 0, "disagree": 0, "too_close_to_tell": 1}}, "all methods": {"on_each_member's_sign": {"agree": 2, "disagree": 0}, "on_each_pair's_order": {"agree": 0, "disagree": 1}}, "r²SCAN+rVV10 against rev-vdW-DF2": {"on_each_member's_sign": {"agree": 2, "disagree": 0}, "on_each_pair's_order": {"agree": 1, "disagree": 0}, "mean_difference": -0.005, "mean_absolute_difference_as_percent_of_the_mean_size": 17.2, "mean_absolute_difference_in_changes_between_members_as_percent_of_their_mean_size": 91.7}, "optB88-vdW against rev-vdW-DF2": {"on_each_member's_sign": {"agree": 2, "disagree": 0}, "on_each_pair's_order": {"agree": 0, "disagree": 0, "too_close_to_tell": 1}, "mean_difference": 0.005, "mean_absolute_difference_as_percent_of_the_mean_size": 10.9, "mean_absolute_difference_in_changes_between_members_as_percent_of_their_mean_size": 58.3}, "RPBE against rev-vdW-DF2": {"on_each_member's_sign": {"agree": 2, "disagree": 0}, "on_each_pair's_order": {"agree": 0, "disagree": 1}, "mean_difference": -0.005, "mean_absolute_difference_as_percent_of_the_mean_size": 29.7, "mean_absolute_difference_in_changes_between_members_as_percent_of_their_mean_size": 158.3}}}, {"quantity": "the barrier, as the rise from the reactants to the highest of them, the top and the products, in eV", "methods_and_checks": ["Plane-wave PAW DFT. rev-vdW-DF2 made the structures and vibrations, from starts that learned potentials proposed, and r²SCAN+rVV10, optB88-vdW and RPBE are single points on those structures. optB88-vdW is close kin to rev-vdW-DF2, so their agreement shows little, and RPBE has no dispersion, so it binds large fragments too weakly. A star marks what is adsorbed. Each fragment is alone in its cell on a clean face, where a film that grows is crowded and rough. Energies are electronic, with no zero-point energy unless they say so. Against 15 barriers of small molecules on Ru, Rh, Ir and NiAl, derived from measurements (three are those of functionals that match molecular beams, one of them RPBE), the mean absolute error was 0.41 eV (46% of the mean size) in rev-vdW-DF2, 0.50 (55%) in r²SCAN+rVV10, 0.35 (39%) in optB88-vdW and 0.16 (18%) in RPBE. On average rev-vdW-DF2 put the 7 from the gas 0.56 eV (77%) too low, the 5 splittings on the surface 0.29 eV (31%) too low and the 3 recombinations 0.28 eV (22%) too high. In rev-vdW-DF2, 29 differences between them of over 0.2 eV (0.87 on average) were 58% off, and 86% had the right sign. So rev-vdW-DF2 missed our pass mark (0.2 eV and 25%, with differences under 50% off and 85% right in sign). RPBE met it. Trends between faces are barely tested. No measured case had a halogen, a precursor or a large ligand, or was on Mo or a silicide."], "members": [{"member": "Ru(0001)", "rev-vdW-DF2": 1.41, "r²SCAN+rVV10": 1.53, "optB88-vdW": 1.42, "RPBE": 1.35}, {"member": "Ru(10-11)", "rev-vdW-DF2": 1.43, "r²SCAN+rVV10": 1.46, "optB88-vdW": 1.48, "RPBE": 1.54}], "agreement": {"margin": 0.05, "all methods but RPBE": {"on_each_member's_sign": {"agree": 2, "disagree": 0}, "on_each_pair's_order": {"agree": 0, "disagree": 1}}, "all methods": {"on_each_member's_sign": {"agree": 2, "disagree": 0}, "on_each_pair's_order": {"agree": 0, "disagree": 1}}, "r²SCAN+rVV10 against rev-vdW-DF2": {"on_each_member's_sign": {"agree": 2, "disagree": 0}, "on_each_pair's_order": {"agree": 0, "disagree": 0, "too_close_to_tell": 1}, "mean_difference": 0.075, "mean_absolute_difference_as_percent_of_the_mean_size": 5.3, "mean_absolute_difference_in_changes_between_members_as_percent_of_their_mean_size": null}, "optB88-vdW against rev-vdW-DF2": {"on_each_member's_sign": {"agree": 2, "disagree": 0}, "on_each_pair's_order": {"agree": 0, "disagree": 0, "too_close_to_tell": 1}, "mean_difference": 0.03, "mean_absolute_difference_as_percent_of_the_mean_size": 2.1, "mean_absolute_difference_in_changes_between_members_as_percent_of_their_mean_size": null}, "RPBE against rev-vdW-DF2": {"on_each_member's_sign": {"agree": 2, "disagree": 0}, "on_each_pair's_order": {"agree": 0, "disagree": 0, "too_close_to_tell": 1}, "mean_difference": 0.025, "mean_absolute_difference_as_percent_of_the_mean_size": 6.0, "mean_absolute_difference_in_changes_between_members_as_percent_of_their_mean_size": null}}}]}